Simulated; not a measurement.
{"formula": "Rb3NiO3", "space_group": "C2/m", "property": "electric field gradients and quadrupole couplings", "method": {"name": "r²SCAN+U (U = 2.4 eV on Ni)", "program": "our DFT code", "known_error": "In our tests on 74 crystals, none a known magnet or with a U, 83 quadrupole couplings lay typically 10% from the measured ones, but small ones can be far off, and in four salts with nearly degenerate d orbitals Fe's Mössbauer splittings were mostly 1.6 to 3 times too large."}, "notes": ["The gradients are for atoms at rest. Vzz is the tensor's principal value of largest size. A coupling is the size of eQVzz/h, for the isotope's tabulated quadrupole moment Q (Stone, IAEA, INDC(NDS)-0833, 2021). A site's number counts its element's sites in the structure's order.", "The gradient at Ni is less sure than the known error says. In our repeats of gradients over 0.3 × 10²¹ V/m² that passed our other checks, our DFT code's and VASP's sizes differed by over a quarter at 17 of 48 sites of Ni and 12 of 44 of Ir, against 4% of all others.", "The gradients are those of the magnetic state, whose order, uneven filling of the orbitals or slight distortion can give a site a gradient or an asymmetry that the structure's symmetry forbids. Where it makes a site's atoms differ, the largest is given. An NQR line leaves out the hyperfine field of that order, which would split it.", "The remaining notes are on the crystal's structure and ground state.", "In our tests on oxides, the gap in r²SCAN with a U missed measured ones by 0.5 eV on average, and was about as often too wide as too narrow.", "r²SCAN+U can choose the wrong magnetic order, or give one to a crystal that really has none."], "caution": "The crystal's structure or ground state is in some doubt; see the notes after the results.", "structure": {"cell": {"a": 7.482, "b": 11.328, "c": 6.682, "beta": 103.17}, "sites": [["Rb", "4g", 0, 0.1846, 0], ["Rb", "4h", 0, 0.2581, 0.5], ["Rb", "4i", 0.3742, 0, 0.1597], ["Ni", "4i", 0.1688, 0, 0.6455], ["O", "4i", 0.0905, 0, 0.3495], ["O", "8j", 0.2132, 0.3682, 0.2337]], "relaxed_in": "r²SCAN+U (U = 2.4 eV on Ni)", "starting_structure": "a guess, made by putting other elements into another crystal's structure, and relaxing or resizing it with learned potentials"}, "values": {"sites": {"Rb1": {"Vzz_1e21_V_per_m2": 2.06, "asymmetry": 0.7, "Vzz_axis": "at 47° to its shortest bond (to O)", "isotope": "87Rb", "quadrupole_coupling_size_MHz": 6.65, "highest_NQR_line_MHz": 3.59}, "Rb2": {"Vzz_1e21_V_per_m2": -3.79, "asymmetry": 0.1, "Vzz_axis": "at 57° to its shortest bond (to O)", "isotope": "87Rb", "quadrupole_coupling_size_MHz": 12.2, "highest_NQR_line_MHz": 6.13}, "Rb3": {"Vzz_1e21_V_per_m2": -7.8, "asymmetry": 0.61, "Vzz_axis": "at 15° to its shortest bond (to O)", "isotope": "87Rb", "quadrupole_coupling_size_MHz": 25.2, "highest_NQR_line_MHz": 13.3}, "Ni": {"Vzz_1e21_V_per_m2": -5.77, "asymmetry": 0.36, "isotope": "61Ni", "quadrupole_coupling_size_MHz": 22.6, "highest_NQR_line_MHz": 11.5}, "O1": {"Vzz_1e21_V_per_m2": 4.19, "asymmetry": 0.73, "isotope": "17O", "quadrupole_coupling_size_MHz": 2.59, "highest_NQR_line_MHz": 0.717}, "O2": {"Vzz_1e21_V_per_m2": 5.89, "asymmetry": 0.3, "isotope": "17O", "quadrupole_coupling_size_MHz": 3.64, "highest_NQR_line_MHz": 1.07}}}, "ground_state": {"method": "r²SCAN+U", "program": "our DFT code", "energy_above_hull_meV_per_atom": 0, "magnetic_order": "antiferromagnetic"}, "notes_on_the_results": {"notes": ["The remaining notes are on the crystal's structure and ground state.", "The electrons with a U may settle in several states, and this is the lowest that a search found in this cell."]}, "run_times": {"this_property": ["Our DFT code, r²SCAN+U single point with electric field gradients (28 atoms, 80 k-points, spin-polarised): 19 s on 16 vCPUs (AMD EPYC)."]}}